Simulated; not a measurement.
{"film": "amorphous Ga–Zn oxide (Ga:Zn = 2:1)", "defect": "one N in place of an O", "series": "N atoms in place of O in amorphous Ga–Zn oxide (Ga:Zn = 2:1), from site to site", "method": "Plane-wave PAW DFT in our DFT code, at the one k-point (¼, ¼, ¼) and at the film's own fixed lattice. r²SCAN found the structures, with the middle of a smooth cutoff at 330 eV in the searches and then at 540 eV. HSE06, DD-PBE0 and HISS are single points at those structures, at 510 eV. DD-PBE0 has 1/ε∞ = 0.313 of exact exchange, by the film's calculated ε∞, and HISS is a double range-separated hybrid. An even number of electrons was relaxed without spin, and then tested for a lower magnetic state in r²SCAN, but not in the hybrids. \"HSE06, relaxed\" is no single point, but has each structure converged again in HSE06. At each charge DFT relaxed starting structures about the site. Where a first round of those gave a form of the wanted sort, with an even number of electrons, a learned potential proposed more. The lowest form of that sort was taken, which needn't be the lowest in the cell. Where hops were searched, it then settled, step by step, into any lower minimum that it reaches with its charge kept, either over less than 0.2 eV or, if that minimum is no hop away, by a way no higher than its lowest hop. The film wasn't annealed about it. At −1 it's the ion N³⁻ at the chosen O's site, or within 2.5 Å of it. At 0 that N has one hole, and at +1 it's bonded to a neighbouring O, wherever the two then lie. A lone N with two holes, or one that is bonded to several O, wasn't searched. A single hole counts as trapped if two atoms have at least 0.45 of its spin in r²SCAN, by Hirshfeld's moments. r²SCAN tends to spread a hole, and to distort the film too little about it. It may find none where a hybrid would, and the hybrids' single points may bind one too weakly. That, or a missed form, would make the correlation energy U too low. A formation energy has the Fermi level at the same method's conduction edge, counts N from ½N₂ and O from ½O₂ at rest, and has Kumagai and Oba's correction for a charge's images. A level (q/q′) is the Fermi level at which those charges' lowest forms tie. Unless they say otherwise, levels are counted from the same method's conduction edge in the perfect cell, with its atoms at rest, so a positive one is in the band. The valence edge is that cell's highest filled level, and a level under it means that the holes would rather be in the band. Two charges' forms may lie at different places, and what is calculated from both then includes the energy of that move. The edges are from a 2×2×2 mesh through Γ. Electrons that spread over more than a quarter of the atoms are the band's, and give no value. Atoms' charges and spins, lengths and harmonic wavenumbers are r²SCAN's, the last with all but the defect's own atoms held. A free energy adds the ideal gases, those atoms' modes and an O₂'s spin states, less the chosen O's three modes for each O of the film that those atoms include or replace, and no other change in the film's vibrations or edges. To see whether the glass itself had relaxed, each of r²SCAN's forms was undone and relaxed, which can miss a gain. A form one hop away wasn't, and may include one. It's the end of a hop that was recorded, and others may end lower. In, Ga and Zn count as bonded to O, F or N within 2.65, 2.35 and 2.5 Å, and to Cl within 0.35 more. Two anions are bonded within 2.1 Å, or 2.3 with Cl. A metal's count of O leaves out an added O₂. Its bond to O is broken or made if it passes that length by 0.15 Å on both sides. Coordinates are in Å from the middle of the defect's anions, or from the O that has most of a lone hole, as are a form's distances to the chosen site and to other forms. The film's change leaves out any atom that is added or taken out, with its bonds.", "film's_making": "The film is modelled by 8 cubic, periodic and stoichiometric cells of 168 atoms, with no surface and no hydrogen of their own. A learned potential cooled each from a melt, at 10 K/ps from 1,900 to 700 K, at no pressure. r²SCAN relaxed the cells to zero pressure, though a cube keeps a shear stress of about 1 GPa, and aged them: it put a vacancy (neutral, and +2) or a proton at each O, or a hydride beside each metal atom, relaxed, undid that and relaxed again, and kept any form that was over 0.04 eV lower with no O–O or metal–metal bond. A wider search can still find lower ones. A sputtered or ALD film isn't made so, and its structure may differ.", "known_errors": "At 30 sites of ten such defects in three compositions, r²SCAN's search was repeated with up to twice the starts and other random shakes. Of their 55 forms, 51 kept their energy within 0.05 eV. The other four differed by 0.3 to 0.5 eV (20 to 35% of r²SCAN's mean gap), two each way, so a search can miss a lower form. In cells four times as large, relaxed again in r²SCAN at the lower cutoff and with no new search, 55 formation energies moved by 0.13 eV, and 39 levels by 0.12 (root mean squares; both about 9% of that gap). Those of charged added O, of two holes and of two trapped electrons moved by up to 0.5. At the same structures, 16 r²SCAN levels differed in VASP by 0.04 eV, and 47 formation energies by 0.08 (root mean squares; 3 and 6% of that gap). From each method's conduction edge, 27 two-electron levels of added O, and of N, F or Cl in an O's place, lay on average 0.60 eV higher in r²SCAN than in the RPA with G₀W₀'s edge, and 0.42 higher in HSE06 (20 and 14% of G₀W₀'s gap). DD-PBE0's and HISS's differed from the RPA's by 2 and 4% of it (root mean squares).", "lab_check": "No energy or level of this defect in an amorphous film was compared with a measurement, so those and their trends with composition are unchecked. In crystals, the enthalpies of making Zn₃N₂, GaN and InN from their metals' oxides and N₂, with O₂ given off, were compared with measured ones, at 298 K and with r²SCAN's harmonic modes. HSE06's were 8% too low (0.39 eV for each N; a root mean square), which misses our bar of 0.2 eV, DD-PBE0's 8%, r²SCAN's 6% and HISS's 3%. HSE06's changes between metals were off by 22% of the measured changes, within our bar of 50%. In crystalline ZnO, the (0/−1) level's depth under the conduction edge was compared with a measured optical threshold. HSE06's was 45% too shallow (0.95 eV), which misses our bar of 0.3 eV, r²SCAN's 72%, DD-PBE0's 30% and HISS's 27%, though a threshold can overstate a level's depth. There HSE06 puts most of the neutral form's hole on N, as is observed. The level's change between oxides is unchecked. HSE06's gap of amorphous InGaZnO₄ is 21% under measured ones, and DD-PBE0's and HISS's are 8 to 9% over.", "cell": {"atoms": "Ga48 Zn24 O96", "side_Å": 12.9, "film's_density_g/cm³": 5.08}, "site": "cell 7, site 136 (Ga2Zn), an O that was chosen at random, apart from its cell's others", "that_O_in_the_perfect_film": {"its_metals_(and_how_many_O_each_has)": "Ga at 1.80 Å (4 O), Ga at 1.84 Å (4 O), Zn at 2.13 Å (5 O)", "Bader_charge_e": -1.31, "electron's_potential_energy_over_the_mean_at_O_eV": 0.36, "atoms_within_3.5_Å_of_it_xyz": "O 0.00 0.00 0.00; Ga 1.29 -0.91 0.86; Ga 0.57 0.41 -1.70; Zn -1.10 1.42 1.15; O -2.60 0.54 0.15; O 1.29 -2.42 -0.27; O -0.16 2.83 0.16; O -0.98 0.94 -2.62; O 1.94 1.64 -1.55; O 2.84 0.18 1.03; O 0.75 -1.54 2.51; Ga -2.75 -1.26 0.48; O 0.47 1.78 2.50; O 1.31 -0.92 -2.71; Ga -2.47 1.26 -1.52; O -1.80 -2.52 1.47; Ga 3.00 1.73 -0.08"}, "cell's_gap_eV": {"r²SCAN": 1.65, "HSE06": 2.89, "DD-PBE0": 4.23, "HISS": 3.79, "HSE06, relaxed": 2.83}, "calculated_static_permittivity_in_the_correction": 10.4, "charges": [{"charge": "+1", "starting_structures": "33", "it_is": "N bonded to an O", "bonds": ["O–N at 1.517 Å"], "its_anions": [{"atom": "O", "its_metals_(and_how_many_O_each_has)": "Ga at 1.92 Å (4 O), Ga at 2.01 Å (5 O)", "Bader_charge_e": -0.93}, {"atom": "N", "its_metals_(and_how_many_O_each_has)": "Ga at 1.91 Å (3 O), Ga at 1.92 Å (3 O)", "Bader_charge_e": -0.86}], "from_the_chosen_site_Å": 1.62, "film's_change": {"furthest_move": "Ga by 0.91 Å", "move_over_0.5_Å": "1 Ga and 1 O", "bonds_broken": "1 Ga–O", "bonds_made": "1 Ga–O and 1 Zn–O"}, "atoms_within_3.5_Å_xyz": "O 0.23 -0.71 -0.15; N -0.23 0.71 0.15; Ga 0.26 1.69 -1.42; Ga 0.68 1.38 1.68; Ga 0.68 -1.26 -2.03; Ga 0.56 -2.31 0.86; O 0.90 0.46 -2.60; O 0.30 0.17 3.01; O -2.23 -0.99 1.90; Ga -3.06 0.24 0.79; O -3.10 -0.46 -0.90; O 0.81 -3.10 -0.81; O 2.50 1.83 1.46", "its_own_atoms'_wavenumbers_cm⁻¹": [798, 724, 513, 423, 354, 181], "formation_energy_eV": {"r²SCAN": 5.49, "HSE06": 5.71, "DD-PBE0": 6.34, "HISS": 6.32, "HSE06, relaxed": 5.75}, "of_which_the_images'_correction_in_r²SCAN_eV": 0.14, "to_add_for_a_free_energy_eV": {"against": "1 bar of N₂ and 0.2 bar of O₂", "100 °C": -0.08}}, {"charge": "0", "starting_structures": "8, of which 1 shared their charge with a band, or had no bond to hold it", "its_anions": [{"atom": "N", "its_metals_(and_how_many_O_each_has)": "Ga at 1.88 Å (3 O), Ga at 1.90 Å (3 O), Ga at 1.92 Å (4 O)", "Bader_charge_e": -1.2, "spin": 0.71}], "atoms_with_at_least_0.1_of_the_hole's_spin": [{"atom": "N", "its_metals_(and_how_many_O_each_has)": "Ga at 1.88 Å (3 O), Ga at 1.90 Å (3 O), Ga at 1.92 Å (4 O)", "Bader_charge_e": -1.2, "spin": 0.71, "is_the_defect's_own_atom": true}], "from_the_chosen_site_Å": 0.32, "film's_change": {"furthest_move": "Ga by 1.38 Å", "move_over_0.5_Å": "2 Ga, 3 O and 1 Zn", "bonds_broken": "2 Ga–O and 2 Zn–O", "bonds_made": "1 Ga–O and 2 Zn–O"}, "atoms_within_3.5_Å_xyz": "N 0.00 0.00 0.00; Ga 0.91 0.45 1.58; Ga 0.58 0.62 -1.70; Ga -1.59 -1.07 0.06; O 0.09 -2.46 -0.62; O -2.58 0.60 0.06; O -0.23 2.80 0.15; O 0.51 -0.89 2.76; Zn -1.90 2.18 0.89; O -1.03 1.16 -2.60; O 1.91 1.86 -1.54; O 2.73 0.73 1.23; O 1.18 -0.69 -2.79; O -1.88 -2.12 1.58; O 0.50 2.01 2.55; Ga -2.59 1.38 -1.61; O -2.57 -1.75 -1.31; Ga 0.88 -2.42 -2.34", "formation_energy_eV": {"r²SCAN": 4.27, "HSE06": 4.33, "DD-PBE0": 4.31, "HISS": 4.33, "HSE06, relaxed": 4.36}}, {"charge": "−1", "starting_structures": "33", "it_is": "a nitride ion", "its_anions": [{"atom": "N", "its_metals_(and_how_many_O_each_has)": "Ga at 1.82 Å (3 O), Ga at 1.87 Å (3 O), Ga at 1.88 Å (4 O), Zn at 2.23 Å (3 O)", "Bader_charge_e": -1.63}], "from_the_chosen_site_Å": 0.16, "film's_change": {"furthest_move": "Ga by 1.33 Å", "move_over_0.5_Å": "2 Ga and 3 O", "bonds_broken": "2 Ga–O and 1 Zn–O", "bonds_made": "1 Ga–O and 1 Zn–O"}, "atoms_within_3.5_Å_xyz": "N 0.00 0.00 0.00; Ga 1.14 0.14 1.41; Ga 0.66 0.43 -1.69; Ga -1.43 -1.22 -0.10; Zn -1.33 1.58 0.84; O -2.61 0.38 -0.09; O 0.21 -2.72 -0.82; O -0.12 2.86 0.07; O 0.74 -1.14 2.67; O -0.89 0.99 -2.71; O 0.76 1.78 2.36; O 2.03 1.68 -1.62; O 2.96 0.46 1.07; O -1.69 -2.36 1.39; Ga -2.46 1.24 -1.70; O 1.34 -0.83 -2.84; O -2.38 -1.92 -1.50; Ga -1.07 -1.44 2.98", "its_own_atoms'_wavenumbers_cm⁻¹": [805, 692, 380], "highest_filled_Kohn–Sham_level,_where_it's_over_the_valence_edge_and_lies_at_the_defect,_from_the_conduction_edge_eV": {"r²SCAN": -1.11, "HSE06": -2.2, "DD-PBE0": -3.49, "HISS": -3.06, "HSE06, relaxed": -2.21}, "formation_energy_eV": {"r²SCAN": 3.35, "HSE06": 2.99, "DD-PBE0": 2.42, "HISS": 2.65, "HSE06, relaxed": 3.0}, "of_which_the_images'_correction_in_r²SCAN_eV": 0.13, "to_add_for_a_free_energy_eV": {"against": "1 bar of N₂ and 0.2 bar of O₂", "100 °C": -0.05}}], "between_the_charges'_forms_in_r²SCAN_Å": {"+1 and 0": 1.3, "+1 and −1": 1.6, "0 and −1": 0.3}, "levels_from_the_conduction_edge_eV": {"(+1/−1)": {"r²SCAN": -1.07, "HSE06": -1.36, "DD-PBE0": -1.96, "HISS": -1.84, "HSE06, relaxed": -1.37}, "(+1/0)": {"r²SCAN": -1.21, "HSE06": -1.38, "DD-PBE0": -2.03, "HISS": -1.99, "HSE06, relaxed": -1.39}, "(0/−1)": {"r²SCAN": -0.93, "HSE06": -1.34, "DD-PBE0": -1.89, "HISS": -1.68, "HSE06, relaxed": -1.36}}, "those_levels_over_the_valence_edge_eV": {"(+1/−1)": {"r²SCAN": 0.58, "HSE06": 1.54, "DD-PBE0": 2.28, "HISS": 1.96, "HSE06, relaxed": 1.46}, "(+1/0)": {"r²SCAN": 0.44, "HSE06": 1.52, "DD-PBE0": 2.2, "HISS": 1.8, "HSE06, relaxed": 1.44}, "(0/−1)": {"r²SCAN": 0.73, "HSE06": 1.55, "DD-PBE0": 2.35, "HISS": 2.11, "HSE06, relaxed": 1.47}}, "correlation_energy_U,_the_second_electron's_level_less_the_first's_eV": {"r²SCAN": 0.29, "HSE06": 0.04, "DD-PBE0": 0.14, "HISS": 0.31, "HSE06, relaxed": 0.03}, "stablest_of_these_charges_at_the_conduction_edge,_before_any_hop": {"r²SCAN": "−1", "HSE06": "−1", "DD-PBE0": "−1", "HISS": "−1", "HSE06, relaxed": "−1"}, "those_methods_agree_on_it": true, "formation_energy_of_this_site's_bare_vacancy,_before_any_settling_elsewhere,_by_charge_eV": {"+2": {"r²SCAN": 3.6, "HSE06": 3.9, "DD-PBE0": 5.05, "HISS": 4.86, "HSE06, relaxed": 3.96}, "0": {"r²SCAN": 3.17, "HSE06": 2.94, "DD-PBE0": 3.01, "HISS": 3.2, "HSE06, relaxed": 2.96}}, "energy_of_filling_it_from_½N₂,_with_electrons_at_the_conduction_edge_eV": {"from charge 0 to −1": {"r²SCAN": 0.18, "HSE06": 0.06, "DD-PBE0": -0.59, "HISS": -0.55, "HSE06, relaxed": 0.04}, "from charge +2 to −1": {"r²SCAN": -0.26, "HSE06": -0.9, "DD-PBE0": -2.62, "HISS": -2.21, "HSE06, relaxed": -0.95}}, "notes": ["At charge 0, the film doesn't go back once the defect is undone, but in r²SCAN stays 0.12 eV over where it began."], "note_on_the_runs": "A run of rough relaxations has up to four, with the time of all and the steps of the longest.", "run_times": ["rough r²SCAN relaxations of a search, in our DFT code, 48 runs (168 atoms): 85 to 2,900 s each on 4 vCPUs (AMD EPYC, AMD EPYC 9755, Intel Xeon).", "relaxations with a learned potential, and not DFT, 2 runs (168 atoms): 6 to 7 s each on one shared H100.", "r²SCAN relaxation and single point, in our DFT code, 5 runs (168 atoms): 170 to 783 s each on 8 vCPUs (AMD EPYC, Intel Xeon).", "single points in HSE06, DD-PBE0, HISS, with the search for lower states, in our DFT code, 3 runs (168 atoms): 38 to 78 s each on one H100.", "HSE06 relaxation and single point, in our DFT code, 3 runs (168 atoms): 22 to 38 s each on one H100.", "r²SCAN force constants by finite differences, in our DFT code, 3 runs (168 atoms): 378 to 428 s each on 8 vCPUs (AMD EPYC, Intel Xeon).", "the molecule N₂ in each method, with its modes, in our DFT code (2 atoms): 212 s on 8 vCPUs (Intel Xeon).", "the molecule O₂ in each method, in our DFT code (2 atoms): 43 s on one H200.", "rough r²SCAN relaxations of a search, in our DFT code (168 atoms): 8 s on one H200.", "r²SCAN relaxation and single point, in our DFT code (168 atoms): 11 s on one H200.", "single points in HSE06, DD-PBE0, HISS, with the search for lower states, in our DFT code (168 atoms): 35 s on one H200.", "HSE06 relaxation and single point, in our DFT code (168 atoms): 19 s on one H200.", "single points in r²SCAN, HSE06, DD-PBE0, HISS, with the search for lower states, in our DFT code (168 atoms): 110 s on one H200.", "single points in HSE06, with the search for lower states, in our DFT code (168 atoms): 32 s on one H200."]}